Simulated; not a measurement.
{"formula": "Rb2Ni(CO3)2", "space_group": "R-3m", "property": "refractive index and optical absorption", "method": {"name": "r²SCAN+U by independent particles, moved to HSE06's gap, without excitons, local fields, phonons or spin–orbit coupling", "program": "dft", "known_error": "We have no test on magnets, and in our tests on 54 other crystals with direct gaps over 1.2 eV, it missed the refractive index measured below the gap by 3% on average."}, "notes": ["In a magnet one shift for all transitions is crude, and those within an ion's own shell, which colour many such crystals, are missing.", "The onsets share the error of HSE06's gap. In our tests on 44 magnetic insulators of 3d metals, HSE06 missed the measured gap, mostly an edge of absorption, by 0.7 eV on average, and was usually too wide.", "The remaining notes are on the crystal's structure and ground state.", "In our tests on oxides of divalent Mn or Ni, the gap in r²SCAN with a U was mostly too narrow, by up to 1.8 eV.", "r²SCAN+U can choose the wrong magnetic order, or give one to a crystal that really has none."], "caution": "Some of these results are doubtful; see the notes after them.", "values": {"refractive_index_at_long_wavelengths": 1.66, "electronic_permittivity": 2.75, "refractive_index_at_589_nm": 1.68, "refractive_index_at_589_nm_by_polarisation": {"across c": 1.73, "along c": 1.55}, "birefringence_at_long_wavelengths": 0.169, "birefringence_at_589_nm": 0.181, "abbe_number": 57, "onset_of_direct_absorption_at_1_per_μm_eV": 5.06, "onset_above_band_gap_eV": 0.5, "onset_of_direct_absorption_at_10_per_μm_eV": 6.0, "direct_absorption_at_589_nm_per_μm": 0, "efficiency_of_an_ideal_solar_cell_0.5_μm_thick_by_direct_absorption_percent": 0.0}, "structure": {"cell": {"a": 5.205, "c": 18.241}, "sites": [["Rb", "6c", 0, 0, 0.209], ["Ni", "3a", 0, 0, 0], ["C", "6c", 0, 0, 0.3975], ["O", "18h", 0.1432, 0.8568, 0.6]], "relaxed_in": "r²SCAN+U (U = 2.4 eV on Ni)", "starting_structure": "a calculated one from the Alexandria database"}, "ground_state": {"method": "r²SCAN+U", "program": "dft", "energy_above_hull_meV_per_atom": 50, "magnetic_order": "antiferromagnetic"}, "notes_on_the_results": {"notes": ["Every transition is moved up by 1.43 eV, which makes the least direct gap 4.77 eV, as in HSE06. The band gap in HSE06 is 4.56 eV, and without phonons nothing is absorbed between the two.", "The transition across r²SCAN+U's least direct gap is forbidden or nearly so: its Kane energy 2|p|²/m is under 0.01 eV. The first transition at that point whose mean Kane energy is 1 eV or more lies 2.86 eV higher.", "Some polarisation reaches 1 per μm at 5.04 eV, but from 5.48 to 5.73 eV none does, and only at 6.23 eV do they all. By axis, it is first reached at 5.05 eV across c and 6.23 eV along c. In between, the strongest absorption falls back to 0.12 per μm, at 5.67 eV.", "Up to 12 eV, the mean ε₂, smoothed by 0.1 eV, has peaks of 1.3 at 6.3 eV, 0.67 at 7.2 eV and 3.0 at 8.9 eV.", "A weaker band lies below the main absorption, and the onset at 1 per μm may be either's."]}, "run_times": {"this_property": ["HSE06 single point with band energies (22 atoms, 18 k-points, bands at 8 k-points, spin-polarised): 44 s on 16 vCPUs (Intel Xeon).", "r²SCAN+U single point with independent-particle optics (22 atoms, 144 k-points, 153 bands, k·p interpolation between the k-points, spin-polarised): 97 s on 16 vCPUs (Intel Xeon).", "r²SCAN+U single point with independent-particle optics (22 atoms, 144 k-points, 1 k-point for the optics, 44 empty bands, spin-polarised): 42 s on 16 vCPUs (Intel Xeon).", "Together these used 49 vCPU-minutes."]}}